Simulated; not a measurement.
{"formula": "NaLiMn2F6", "space_group": "R3", "property": "relaxed structure and formation energy", "method": {"name": "r²SCAN+U (U = 1.7 eV on Mn)", "program": "our DFT code", "known_error": "On oxides and halides with a U in our tests, it missed measured formation enthalpies by 0.03 eV per atom and volumes by 1% on average. Its competing phases and elements may have used any of our builds. Put on one zero, their energies agreed within 0.13 meV per atom in nine of ten, but about one magnetic run in fifty ended in another state."}, "notes": ["A learned potential took the relaxation's first steps, and DFT finished it. No distortion of lower symmetry was looked for, except any that an order of spins or orbitals brings, so the crystal may be unstable against one.", "The hull is built from a list of measured and predicted phases of these elements, in the same method. Most of those were relaxed by a learned potential and then loosely by DFT, which in a few left the potential's cell as it was.", "The energies of the metals with a U, and of O₂, F₂ and Cl₂, each have a shift that is fitted to measured formation enthalpies.", "In our tests on fluorides of Cr and Co, the method favoured the metal's higher valence by about 0.2 eV per metal atom, which bears on the energy above the hull.", "A label such as Mn1 counts that element's sites, in the structure's order.", "The formation energy is relative to bcc Na, bcc Li, Mn's fitted energy and F₂'s fitted energy.", "Our list of phases has no other structure of this formula, so none was compared.", "In our tests on five chlorides and bromides, the gap in r²SCAN with a U was up to 1.5 eV too narrow. We have tested no fluoride, whose gap may be several eV too narrow.", "r²SCAN+U can choose the wrong magnetic order, or give one to a crystal that really has none."], "structure": {"cell": {"a": 5.395, "c": 14.37}, "sites": [["Na", "3a", 0, 0, 0], ["Li", "3a", 0, 0, 0.4913], ["Mn", "3a", 0, 0, 0.2847], ["Mn", "3a", 0, 0, 0.7893], ["F", "9b", -0.0041, 0.3117, 0.8845], ["F", "9b", 0.0254, 0.7252, 0.3894]], "relaxed_in": "r²SCAN+U (U = 1.7 eV on Mn)", "before_relaxation": {"source": "a calculated one from the Alexandria database", "space_group": "R3", "cell": {"a": 5.481, "c": 14.654}, "sites": [["Na", "3a", 0, 0, 0], ["Li", "3a", 0, 0, 0.4895], ["Mn", "3a", 0, 0, 0.2839], ["Mn", "3a", 0, 0, 0.7887], ["F", "9b", 0.0015, 0.3147, 0.8817], ["F", "9b", 0.0302, 0.7272, 0.3867]]}}, "values": {"formation_energy_eV_per_atom": -2.987, "energy_above_hull_meV_per_atom": 22, "band_gap_eV": 4.13, "gap_is_direct": false, "least_direct_gap_eV": 4.22, "density_g_per_cm3": 3.49, "volume_Å3_per_atom": 12.07, "magnetic_order": "ferrimagnetic", "kind_of_order_is_decided_in_this_method": true, "net_moment_μB_per_formula_unit": 0.0, "dimensions_of_bonding": 3, "is_polar": true, "nearest_neighbours_Å": {"Li–F": 2.03, "Mn–F": 2.07, "Na–F": 2.18}, "neighbours": {"Na": "6 F (3 at 2.18 and 3 at 2.37 Å) [NaF₆ octahedron, angles 76 to 107°]", "Li": "6 F (3 at 2.03 and 3 at 2.14 Å) [LiF₆ octahedron, angles 78 to 103°]", "Mn1": "6 F (3 at 2.10 and 3 at 2.16 Å) [MnF₆ octahedron, angles 77 to 101°]", "Mn2": "6 F (3 at 2.07 and 3 at 2.18 Å) [MnF₆ octahedron, angles 82 to 100°]", "F1": "1 Li at 2.03 Å, 2 Mn at 2.10 and 2.18 Å and 1 Na at 2.37 Å", "F2": "2 Mn at 2.07 and 2.16 Å, 1 Li at 2.14 Å and 1 Na at 2.18 Å"}, "shortest_distances_of_other_pairs_Å": {"Li–Mn": 2.97, "Na–Mn": 3.03, "Na–Li": 3.85, "Mn–Mn": 3.89}, "lowest_mixture_of_other_formulas": [{"formula": "NaMnF3", "space_group": "Pnma", "share_of_atoms": 0.5, "formation_energy_eV_per_atom": -2.974, "structure_is_from": "the Materials Project"}, {"formula": "MnF2", "space_group": "P4_2/mnm", "share_of_atoms": 0.3, "formation_energy_eV_per_atom": -2.953, "structure_is_from": "the Materials Project"}, {"formula": "LiF", "space_group": "Fm-3m", "share_of_atoms": 0.2, "formation_energy_eV_per_atom": -3.182, "structure_is_from": "the Materials Project"}], "energy_above_that_mixture_meV_per_atom": 22}, "repeats": [{"of": "relaxation and ground state", "report": ["VASP relaxed NaLiMn₂F₆ again in r²SCAN+U, from our DFT code's structure but with its own starting spins, with VASP's own PAW files. Our DFT code's values are in brackets.", "It has space group R3, with a = 5.391 Å (5.395 Å), c = 14.359 Å (14.370 Å), and no atom shifted by more than 0.005 Å within the cell.", "Formation energy: −2.983 eV per atom (−2.987).", "Volume: 12.05 Å³ per atom (12.07).", "Gap: 3.98 eV (4.13).", "Net moment: 0.00 μB per formula unit (0.00).", "Largest site moment: 4.26 μB (4.24).", "VASP's U acts within its atomic spheres, on other orbitals than our DFT code's, so the codes differ more than they would without a U. VASP's fitted energies for Mn and F were matched to our DFT code's results, so the formation energies agree partly by construction.", "Magnetism: ferrimagnetic, with no net moment. Its opposed Mn moments are equal, as in an antiferromagnet, and it counts as ferrimagnetic only because no symmetry relates their sites. Spins are opposed in all of the Mn1–Mn2 pairs at 3.89 Å and in all at 3.97 Å. The moments within atomic spheres, whose radii are about 0.4 of each atom's shortest bond and so grow with it, are Mn1 4.26, Mn2 −4.23 μB.", "This is the lowest state found from eight collinear starts. On the structure relaxed from parallel spins, rougher runs with fewer k-points give the states these energies in meV per Mn, by the share of Mn1–Mn2 pairs that are opposed: this order (all at 3.89 Å and all at 3.97 Å), −19.4; none at 3.89 Å and all at 3.97 Å, −10.9; 2/3 at 3.89 Å and 2/3 at 3.97 Å, −9.9; 1/3 at 3.89 Å and 2/3 at 3.97 Å, −7.4; parallel, 0. With the full k-points, and relaxed only where that promised a gain, this state lies 19.4 meV per Mn below parallel spins. Relaxing this order promised next to no gain, so its structure is the one to which the parallel start relaxed. The list leaves out further states, from −7.2 up."], "run_times": {"this_calculation": ["The learned potential PET-OMat, finite-difference Hessian to precondition DFT's relaxation (10 atoms): 8 s on 4 vCPUs (Intel Xeon)."]}}], "notes_on_the_results": {"notes": ["Through its 6 F, Na shares a face with 1 Mn, edges with 3 Mn, and corners with 6 Li and 3 Mn. Through its 6 F, Li shares a face with 1 Mn, edges with 3 Mn, and corners with 6 Na and 3 Mn. Through its 6 F, Mn1 shares a face with 1 Li, edges with 3 Na, and corners with 3 Li and 6 Mn (Mn–F–Mn 131 to 139°). Through its 6 F, Mn2 shares a face with 1 Na, edges with 3 Li, and corners with 3 Na and 6 Mn (Mn–F–Mn 131 to 139°).", "Its opposed Mn moments are equal, as in an antiferromagnet, and it counts as ferrimagnetic only because no symmetry relates their sites.", "Occupations of the d shells' natural orbitals, out of 1 for each spin, with U = 1.7 eV on Mn: Mn1, majority 1.00 × 3, 0.99 × 2 and minority 0.07 × 2, 0.03, 0.02 × 2; Mn2, majority 1.00 × 3, 0.99 × 2 and minority 0.07 × 2, 0.03 × 2, 0.02.", "The band gap runs from the top of the valence bands at a point near k = (0, 0, 1) in the spin of the negative moments to the bottom of the conduction bands at Γ in the other. The least direct gap within one spin lies at Γ. Here k is in the reciprocal axes of the conventional cell."]}, "run_times": {"relaxation_and_ground_state": ["The learned potential PET-OMat, first guess at the structure, which DFT may not use (10 atoms): 14 s on 4 vCPUs (AMD EPYC).", "Our DFT code, r²SCAN+U single point, 9 runs (spin-polarised): from 11 s (10 atoms, 108 k-points, light settings) to 46 s (10 atoms, 7×7×7 k-mesh) on 4 vCPUs (Intel Xeon), summing to 3.0 min.", "Our DFT code, r²SCAN+U single point, 4 runs (20 atoms, spin-polarised, light settings): from 8 s (54 k-points) to 18 s (64 k-points) on 16 vCPUs (Intel Xeon), summing to 51 s.", "Our DFT code, r²SCAN+U relaxation (10 atoms, 98 k-points, spin-polarised, 6 steps): 9 s on 16 vCPUs (Intel Xeon).", "Our DFT code, r²SCAN+U single point with band energies, 2 runs (10 atoms, 7×7×7 k-mesh, spin-polarised): 9 s (bands at 10 k-points) and 14 s (bands at 90 k-points) on 16 vCPUs (Intel Xeon).", "Together these used 35 vCPU-minutes."]}}